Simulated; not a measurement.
{"formula": "RaV2F6", "space_group": "P-31m", "property": "refractive index and optical absorption", "method": {"name": "r²SCAN+U by independent particles, moved to HSE06's gap, without excitons, local fields, phonons or spin–orbit coupling", "program": "dft", "known_error": "We have no test on magnets, and in our tests on 54 other crystals with direct gaps over 1.2 eV, it missed the refractive index measured below the gap by 3% on average."}, "notes": ["In a magnet one shift for all transitions is crude, and those within an ion's own shell, which colour many such crystals, are missing.", "The onsets share the error of HSE06's gap. In our tests on 44 magnetic insulators of 3d metals, HSE06 missed the measured gap, mostly an edge of absorption, by 0.7 eV on average, and was usually too wide.", "The remaining notes are on the crystal's structure and ground state.", "Nearly all the compounds of Ra from which the hull is built are copies of like elements' compounds, so a missing competing phase is likelier than usual.", "In our tests on five chlorides and bromides, the gap in r²SCAN with a U was up to 1.5 eV too narrow. We have tested no fluoride, whose gap may be several eV too narrow.", "r²SCAN+U can choose the wrong magnetic order, or give one to a crystal that really has none."], "values": {"refractive_index_at_long_wavelengths": 1.51, "electronic_permittivity": 2.27, "refractive_index_at_589_nm": 1.52, "refractive_index_at_589_nm_by_polarisation": {"across c": 1.52, "along c": 1.51}, "birefringence_at_long_wavelengths": 0.004, "birefringence_at_589_nm": 0.004, "abbe_number": 68, "onset_of_direct_absorption_at_1_per_μm_eV": 5.04, "onset_above_band_gap_eV": 1.98, "onset_of_direct_absorption_at_10_per_μm_eV": 5.96, "direct_absorption_at_589_nm_per_μm": 0, "efficiency_of_an_ideal_solar_cell_0.5_μm_thick_by_direct_absorption_percent": 0.1}, "structure": {"cell": {"a": 5.497, "c": 5.816}, "sites": [["Ra", "1a", 0, 0, 0], ["V", "2d", "1/3", "2/3", 0.5], ["F", "6k", 0.3698, 0, 0.3005]], "relaxed_in": "r²SCAN+U (U = 1 eV on V)", "starting_structure": "a guess, made by putting other elements into another crystal's structure, with its cell estimated from like compounds, by learned potentials and a fit to DFT's volumes"}, "ground_state": {"method": "r²SCAN+U", "program": "dft", "energy_above_hull_meV_per_atom": 29, "magnetic_order": "antiferromagnetic"}, "notes_on_the_results": {"notes": ["Every transition is moved up by 0.94 eV, which makes the least direct gap 3.09 eV, as in HSE06. The band gap in HSE06 is 3.07 eV, and without phonons nothing is absorbed between the two.", "The transition across r²SCAN+U's least direct gap, at Γ, is forbidden or nearly so: its Kane energy 2|p|²/m is under 0.01 eV. No transition at that point up to 3.0 eV higher has a mean Kane energy of 1 eV.", "Direct absorption that is under 1 per μm, but can still matter in a thick piece, begins at the least direct gap of 3.09 eV.", "The polarisations' onsets lie close together: their spread, from where one reaches 1 per μm to where all do, is 0.01 eV.", "Up to 10 eV, the mean ε₂, smoothed by 0.1 eV, has a peak of 0.55 at 6.0 eV.", "Sunlight (AM1.5G) offers 1.5 mA/cm² above the band gap of 3.07 eV, of which a film 500 nm thick on a mirror, with no reflection at its front, absorbs 0.0. With only the radiative loss of a perfect absorber with that gap, a film's efficiency would be 0.1%."]}, "run_times": {"this_property": ["HSE06 single point with band energies (9 atoms, 4×4×4 k-mesh, bands at 1 k-point, spin-polarised): 51 s on 16 vCPUs (Intel Xeon).", "r²SCAN+U single point with independent-particle optics, 2 runs (9 atoms, 7×7×7 k-mesh, spin-polarised): 1.8 min (1 k-point for the optics, 30 empty bands) and 24 min (47 empty bands, k·p interpolation between the k-points) on 4 vCPUs (Intel Xeon).", "Together these used 1.9 vCPU-hours."]}}